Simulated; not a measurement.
{"formula": "Ba4Ru3O10", "space_group": "I4/mmm", "property": "magnetocrystalline anisotropy and orbital moments", "method": {"name": "r²SCAN with spin–orbit coupling, by second variation with a local stand-in for r²SCAN's exchange–correlation kernel in the spins' response", "program": "dft", "known_error": "On 20 ferromagnetic metals in our tests, given their measured structures and orders, it had the measured easy direction for 15 and the anisotropy constant within a factor of two for 10, but another order can reverse its sign."}, "notes": ["These values belong to the calculated collinear order, which may well not be the real one, and another order would have others.", "The finest k-mesh has 1,944 points, with 134 empty bands and a smearing of 0.1 eV.", "An element's sites are numbered as they come in the structure.", "The remaining notes are on the crystal's structure and ground state.", "Without a U, r²SCAN can turn an insulating oxide or halide with moments into a metal.", "r²SCAN can give a metal moments that are too large, or that the real one lacks, and can choose the wrong order."], "caution": "The crystal's structure or ground state is in some doubt; see the notes after the results.", "values": {"anisotropy_constant_MJ_per_m3": null}, "structure": {"cell": {"a": 4.015, "c": 29.402}, "sites": [["Ba", "4e", 0, 0, 0.2981], ["Ba", "4e", 0, 0, 0.4319], ["Ru", "2a", 0, 0, 0], ["Ru", "4e", 0, 0, 0.1378], ["O", "4c", 0, 0.5, 0], ["O", "4e", 0, 0, 0.0676], ["O", "4e", 0, 0, 0.2059], ["O", "8g", 0, 0.5, 0.1375]], "relaxed_in": "r²SCAN", "starting_structure": "a calculated one from the Alexandria database"}, "ground_state": {"method": "r²SCAN", "program": "dft", "energy_above_hull_meV_per_atom": 22, "magnetic_order": "ferromagnetic", "kind_of_order_is_decided_in_this_method": false}, "notes_on_the_results": {"notes": ["None of the figures below is given as a value, since it is an oxide or a halide that comes out as a metal, which is often false and then spoils the anisotropy.", "Spin–orbit coupling is added to the collinear state by second variation. In r²SCAN the spin moments within atomic spheres are Ru1 1.23, Ru2 1.10, O1 0.19, O2 0.20, O3 0.05, O4 0.19 μB. The net spin moment gives μ₀M = 0.31 T.", "The easy axis comes out as c. Spins at right angles to it, along a, cost 0.226 meV per magnetic atom more, so K = 0.46 MJ/m³, to within about 0.16 from the k-points and their smearing.", "Orbital moments within atomic spheres, in second variation, with the spins along c and then along a, and positive where parallel to the atom's spin: Ru1 0.007 and 0.010; Ru2 0.028 and 0.024; O1 0.007 and 0.004; O2 −0.001 and 0.007; O3 0.002 and 0.004; O4 0.007 and 0.004 μB.", "The remaining notes are on the crystal's structure and ground state.", "The crystal lies 22 meV per atom above another structure of this formula, one from the Materials Project in space group Cmce.", "The magnetic order is undecided, since the lowest states are too close to rank with confidence.", "The ground state leaves out spin–orbit coupling, which is strong on Ru, and can change or remove the moments, and with them the order and any gap."]}, "run_times": {"this_property": ["r²SCAN single point with force-theorem magnetic anisotropy, 2 runs (17 atoms, 243 k-points, spin-polarised): 37 s and 1.9 min (1,944-point k-mesh for the non-self-consistent bands) on 16 vCPUs (AMD EPYC).", "pymatgen, Ewald sums of magnetic dipoles: 1 s on 4 vCPUs (AMD EPYC).", "Together these used 40 vCPU-minutes."]}}